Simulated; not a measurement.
{"formula": "UNpSbN2", "space_group": "I4mm", "property": "Mössbauer parameters", "of": {"nucleus": "237Np"}, "method": {"name": "r²SCAN", "program": "dft", "known_error": "In our tests its isomer shifts missed 6 measured ones by 6 mm/s on average, of a range of 92."}, "notes": ["The parameters are for atoms at rest. They are calculated with harder PAW data than usual. Velocities are for the γ ray of 59.54 keV. The coupling is eQVzz, for the ground level's tabulated quadrupole moment Q of +3886 mb (Stone, IAEA, INDC(NDS)-0833, 2021).", "The isomer shift is against NpAl₂, from the density at the nucleus by a straight line that is fitted to the measured shifts of 6 sites. So few sites, of which only one is in a metal, make the known error itself unsure. The one of Np(VI) was missed by 16 mm/s when it was left out of the fit. We haven't compared this nucleus's calculated couplings with measured ones.", "Spin–orbit coupling is left out, which can move the gradients at and beside U, Np and Sb. In our tests it moved some heavy elements' by next to nothing, and Bi's in Bi₂Se₃ by over half.", "The gradients are those of the magnetic state, whose order, uneven filling of the orbitals or slight distortion can give a site a gradient or an asymmetry that the structure's symmetry forbids.", "The remaining notes are on the crystal's structure and ground state.", "A partly filled 5f shell has several states in r²SCAN, and a calculation can end in one that is up to 0.1 eV per atom above the lowest, with another gap and another ranking of the magnetic orders. In our tests, r²SCAN's volumes for metals with moments on uranium, plutonium or americium ran from 6% too small to 15% too large. In our tests against measurement, r²SCAN bound U₂N₃ too strongly, by 0.12 to 0.15 eV per atom, though it had UN's formation energy right.", "The ground state's moments on uranium and neptunium are the spins alone, without the orbital moments that spin–orbit coupling brings. The real moments on uranium and neptunium, and their order, may be quite different, and in many such metals they vanish.", "DFT can miss strong correlation in the 5f bands of uranium and neptunium, so the real states at the Fermi level may be quite different.", "r²SCAN can give a metal moments that are too large, or that the real one lacks, and can choose the wrong order."], "caution": "The crystal's structure or ground state is in some doubt; see the notes after the results.", "values": {"sites": {"Np": {"isomer_shift_mm_per_s": -2, "quadrupole_coupling_mm_per_s": null}}}, "structure": {"cell": {"a": 3.888, "c": 12.604}, "sites": [["U", "2a", 0, 0, 0], ["Np", "2a", 0, 0, 0.318], ["Sb", "2a", 0, 0, 0.6627], ["N", "4b", 0, 0.5, 0.417]], "relaxed_in": "r²SCAN", "starting_structure": "a calculated one from the Alexandria database"}, "ground_state": {"method": "r²SCAN", "program": "dft", "energy_above_hull_meV_per_atom": 0, "magnetic_order": "antiferromagnetic", "kind_of_order_is_decided_in_this_method": false}, "notes_on_the_results": {"notes": ["At Np the calculation gives a quadrupole coupling eQVzz of +13.49 mm/s, from Vzz = +6.90 along c and η = 0.05, with Vzz in 10²¹ V/m².", "No quadrupole coupling is given as a value, since the f shell may be partly filled, and this calculation can't be relied on for which of its orbitals are filled.", "No hyperfine field is given, since at Np it usually comes mostly from the 5f electrons' orbital moment, which needs spin–orbit coupling.", "The remaining notes are on the crystal's structure and ground state.", "The magnetic order is undecided, since the states that were compared may fill their orbitals differently.", "A distortion to a lower symmetry strains the crystal by up to 0.3%, which is averaged out in the structure that is given.", "The ground state's bands, in r²SCAN, touch or overlap only slightly, and that functional can close a real gap.", "Spin–orbit coupling takes the ground state's density of states at the Fermi level from 0.10 to 0.28 per eV per atom."]}, "run_times": {"this_property": ["r²SCAN single point with electric field gradients (10 atoms, 2,048 k-points, spin-polarised, 800 eV cutoff): 9.3 min on 32 vCPUs (Intel Xeon).", "r²SCAN single point with electric field gradients (10 atoms, 972 k-points, spin-polarised, 800 eV cutoff): 8.9 min on 16 vCPUs (Intel Xeon).", "Together these used 7.3 vCPU-hours."]}}